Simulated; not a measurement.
{"formula": "Ta2Ru2SbAs", "space_group": "Pm", "property": "orbital make-up of the electronic states", "method": {"name": "r²SCAN, with Löwdin's projections of the states", "program": "our DFT code", "known_error": "In our tests on 61 crystals, our DFT code and VASP agreed within 0.05 eV on a centre and 1 point on a share nine times in ten, but another choice of orbitals often changes a share by 10 to 60% of itself, and typically moves a centre by 0.1 eV, or by 0.3 for an early metal's d and 0.7 for a metal's p."}, "notes": ["Our DFT code projects the states on free atoms' orbitals, made orthogonal by Löwdin's method, and our own script averages over energy, so counts and shares are approximate.", "A shell's centre is the mean energy of the middle 80% of its filled states, over all its element's atoms, and its marks are the means around their 10% and 90% points. Its count includes its share of the bonds, so a formally empty shell has one too.", "Energies are from the valence-band top, and states are counted down to −12 eV, or −17 for Ta 5d, Sb 5s, Sb 5p, As 4s and As 4p. A shell may have gaps between its marks, so its centre is a mean and needn't be a level. Weight in a distant band can pull a mark far out, and the centre too.", "The shares of the highest filled and the lowest empty state are means over any states that are degenerate with them. Those within 0.3 eV can differ, since a flatter band nearby can outweigh that state.", "The rest of the states lies in shells that aren't named, such as most elements' outer s, or in no orbital, as between the atoms. Most metals' empty p shells aren't projected on, so their neighbours' counts and shares take in part of that weight.", "These states are calculated without spin–orbit coupling, which would split Sb 5p and Ta 5d."], "caution": "The crystal's structure or ground state is in some doubt; see the notes after the results.", "values": {"filled_shells": {"Ta 5d": {"electrons_per_atom": 3.8, "centre_eV": -2.28, "lower_mark_eV": -5.6, "upper_mark_eV": -0.6}, "Ru 4d": {"electrons_per_atom": 7.5, "centre_eV": -2.59, "lower_mark_eV": -4.8, "upper_mark_eV": -0.9}, "Sb 5s": {"electrons_per_atom": 1.4, "centre_eV": -10.36, "lower_mark_eV": -10.9, "upper_mark_eV": -6.4}, "Sb 5p": {"electrons_per_atom": 3.5, "centre_eV": -3.86, "lower_mark_eV": -5.8, "upper_mark_eV": -0.8}, "As 4s": {"electrons_per_atom": 1.5, "centre_eV": -11.71, "lower_mark_eV": -12.1, "upper_mark_eV": -8.0}, "As 4p": {"electrons_per_atom": 3.6, "centre_eV": -3.96, "lower_mark_eV": -5.7, "upper_mark_eV": -0.9}}, "shares_within_0.3_eV_of_the_valence_band_top_percent": {"Ru 4d": 50, "Ta 5d": 26, "Sb 5p": 8, "As 4p": 7, "the rest": 7}, "shares_within_0.3_eV_of_the_conduction_band_bottom_percent": {"Ta 5d": 91, "Ru 4d": 3, "Sb 5p": 1, "As 4p": 1, "the rest": 3}, "shares_of_the_highest_filled_state_percent": {"Ru 4d": 55, "Ta 5d": 22, "As 4p": 8, "Sb 5p": 6, "the rest": 8}, "shares_of_the_lowest_empty_state_percent": {"Ta 5d": 97, "the rest": 3}}, "structure": {"cell": {"a": 10.475, "b": 4.275, "c": 10.482, "beta": 109.49}, "sites": [["Ta", "1a", 0, 0, 0], ["Ta", "1a", 0.2437, 0, 0.7519], ["Ta", "1a", 0.4946, 0, 0.4895], ["Ta", "1a", 0.7492, 0, 0.247], ["Ta", "1b", 0.1216, 0.5, 0.366], ["Ta", "1b", 0.3695, 0.5, 0.1231], ["Ta", "1b", 0.6265, 0.5, 0.8766], ["Ta", "1b", 0.8697, 0.5, 0.6217], ["Ru", "1a", 0.2438, 0, 0.9994], ["Ru", "1a", 0.4974, 0, 0.7479], ["Ru", "1a", 0.7413, 0, 0.4917], ["Ru", "1a", 0.9991, 0, 0.2436], ["Ru", "1b", 0.1198, 0.5, 0.6276], ["Ru", "1b", 0.3698, 0.5, 0.3651], ["Ru", "1b", 0.6278, 0.5, 0.1274], ["Ru", "1b", 0.8774, 0.5, 0.8773], ["Sb", "1a", 0.4972, 0, 0.9994], ["Sb", "1a", 0.7478, 0, 0.747], ["Sb", "1a", 0.9968, 0, 0.496], ["Sb", "1b", 0.3705, 0.5, 0.6207], ["As", "1a", 0.2466, 0, 0.2459], ["As", "1b", 0.1219, 0.5, 0.8748], ["As", "1b", 0.6211, 0.5, 0.3702], ["As", "1b", 0.8739, 0.5, 0.1229]], "relaxed_in": "r²SCAN", "starting_structure": "a calculated one from the Open Quantum Materials Database"}, "ground_state": {"method": "r²SCAN", "program": "our DFT code", "energy_above_hull_meV_per_atom": 19, "magnetic_order": "none"}, "notes_on_the_results": {"notes": ["The remaining notes are on the crystal's structure and ground state.", "Without spin–orbit coupling, a narrow gap in r²SCAN of a compound of Sb, Te, Hg or Tl can be too wide as well as too narrow."]}, "run_times": {"this_property": ["Our DFT code, r²SCAN single point with density of states (24 atoms, 63 k-points, 468-point k-mesh for the density of states): 2.2 min on 16 vCPUs (AMD EPYC)."]}}